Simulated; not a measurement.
{"formula": "La6NiRu2Cl3", "space_group": "C2/m", "property": "optical response and colour of a metal", "method": {"name": "r²SCAN+rVV10", "program": "dft", "known_error": "In our tests on 21 metals, its reflectance near 633 nm missed the measured one by 4 percentage points in the median, but by 19 to 28 in copper, TiN and AuAl₂, and in an earlier test by 38 in VN."}, "notes": ["The spectrum is that of independent particles, without local fields or spin–orbit coupling. The free electrons' damping isn't calculated, but taken as 0.1 eV. The transitions between bands are smeared by 0.1 eV, and their lifetimes, which would smooth peaks and dips, are left out.", "A reflectance is a flat surface's at normal incidence, and the colour is that of its mirror reflection in daylight. They and ε are means over polarisations. The film is free-standing and has that mean ε, and the sunlight is AM1.5G. The sphere is far smaller than the wavelength, and a value for a range is a mean over photon energy. The dip is the lowest clear local minimum from 390 to 750 nm, and its place is only rough.", "r²SCAN+rVV10 misplaces the f levels of La, so the transitions from or to them are unreliable.", "The lowest plasmon is taken as the first energy at which ε₁ rises through zero with an ε₂ under 2, or under 5 if that zero is sharp. The strongest peak of energy loss can lie far higher. Over 8 eV ε₁ often grazes zero, so the plasmon can be many eV wide, and another zero could have counted. Its energy hasn't been tested against measurement."], "values": {"unscreened_plasma_energy_of_free_electrons_eV": 2.61, "least_unscreened_plasma_energy_over_polarisations_eV": 0.73, "polarisation_of_plasmon_and_onset": "in the direction in which the crystal conducts best", "lowest_plasmon_eV": 11.05, "interband_onset_eV": null, "reflectance_percent": {"450 nm": 40, "550 nm": 40, "633 nm": 38, "650 nm": 37}, "permittivity_at_633_nm": {"ε1": 7.8, "ε2": 11}, "dip_in_reflectance": {"wavelength_nm": 490, "reflectance_percent": 36}, "interband_ε2": {"0.5 eV": 15, "0.75 eV": 23, "1 eV": 15, "1.25 eV": 9.5, "1.5 eV": 11, "2 eV": 11, "3 eV": 12, "5 eV": 5.1}, "colour_CIELAB": {"L*": 69, "a*": 1, "b*": -1, "C*": 1}, "sunlight_absorbed_by_an_opaque_piece_percent": 57, "daylight_through_a_10_nm_film_percent": 36, "width_of_hyperbolic_range_eV": 0.1, "absorption_of_a_small_sphere_in_water_um2_per_um3": {"400 to 700 nm": 13, "700 to 1350 nm": 7.2}, "mean_interband_ε2_from_800_to_2500_nm": 15}, "structure": {"cell": {"a": 7.045, "b": 12.194, "c": 7.943, "beta": 107.15}, "sites": [["La", "4i", 0.2688, 0, 0.7931], ["La", "8j", 0.2374, 0.1686, 0.2063], ["Ni", "2a", 0, 0, 0], ["Ru", "4g", 0, 0.3336, 0], ["Cl", "2d", 0, 0.5, 0.5], ["Cl", "4h", 0, 0.1691, 0.5]], "relaxed_in": "r²SCAN+rVV10", "starting_structure": "a calculated one from the Alexandria database"}, "ground_state": {"method": "r²SCAN+rVV10", "program": "dft", "energy_above_hull_meV_per_atom": 0, "magnetic_order": "none"}, "notes_on_the_results": {"notes": ["The free electrons' plasma energy is 2.61 eV (3.2 along a, 3.1 along b and 0.7 perpendicular to the ab plane). The plasmon is given for light polarised in the direction in which the crystal conducts best. That polarisation's ε₁ first rises through zero at 0.58 eV, but with an ε₂ of 32 that is too damped to count as a plasmon. The lowest zero that is sharp, or has little loss, is the plasmon at 11.05 eV.", "Up to 8 eV, the mean ε₂ of the transitions between bands has local peaks of 23 at 0.8 eV and 14 at 3.3 eV. For light polarised in the direction in which the crystal conducts best, the ε₂ of the transitions between bands is already over 1 at 0.3 eV, the lowest energy that is looked at, so no onset is given. A clear window, in which it stays under 1 just above the plasmon, is looked for only where the plasmon lies under 5 eV.", "At 633 nm, depending on the polarisation, the reflectance runs from 37 to 39%, a contrast of 2 points.", "The absorption of a small sphere of it in water has no strong, clear peak between 0.5 and 5 eV, but rises to 88 μm² per μm³ by 5 eV. The sphere's plasmon needs ε₁ near −3.5 and a small ε₂.", "From 0.3 eV, the lowest energy that is looked at, to 0.40 eV the crystal is hyperbolic: ε₁ is negative for one polarisation and positive for another, and in both larger in size than ε₂. The loss matters least at 0.32 eV, where ε is −68 + 49i along a and 10 + 3.3i perpendicular to the ab plane. Its upper end is set by the negative ε₁, and just beyond it ε is −29 + 31i along a."]}, "run_times": {"this_property": ["r²SCAN+rVV10 single point with independent-particle optics (12 atoms, 180 k-points, 246 bands, k·p interpolation between the k-points): 2.1 min on 16 vCPUs (Intel Xeon)."]}}